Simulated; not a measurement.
{"formula": "CuAl", "space_group": "C2/m", "property": "shifts of the vibrations at Γ with pressure", "method": {"name": "harmonic modes at Γ, from force constants by perturbation theory in r²SCAN, in cells with 2% less and more volume, with the shape and atoms relaxed", "program": "The DFT code, with our own scripts for the modes and their slopes", "known_error": "In our only test on a metal, Sb, the slope was nearly twice the measured one, while in 14 insulators without moments, half of 62 measured slopes, all under 10 cm⁻¹ per GPa, were met within 0.4."}, "notes": ["A Grüneisen parameter is −d ln ν/d ln V, and a slope is that times the frequency over the bulk modulus, both at zero pressure and 0 K.", "In our tests, two codes' Grüneisen parameters differed by up to 0.15 for lines above 170 cm⁻¹, and mostly by up to 0.4 for those from 90 to 150, and none under 90 was compared. For a line near 90 cm⁻¹ that pressure softens fast, they were −5.9 and −4.4.", "The cell's angles change too, so the axes' changes needn't add up to the volume's.", "The k-points can move a metal's low modes far: in our tests a denser mesh raised one by half in one metal, and made a large imaginary one real in another."], "caution": "Some of these results are doubtful; see the notes after them.", "structure": {"cell": {"a": 11.989, "b": 4.064, "c": 6.859, "beta": 124.98}, "sites": [["Cu", "2a", 0, 0, 0], ["Cu", "4i", 0.1088, 0, 0.4455], ["Cu", "4i", 0.2579, 0, 0.2753], ["Al", "2d", 0, 0.5, 0.5], ["Al", "4i", 0.1557, 0, 0.8499], ["Al", "4i", 0.3773, 0, 0.7591]], "relaxed_in": "r²SCAN", "starting_structure": "a measured one from the Crystallography Open Database"}, "values": {"highest_mode_slope_cm-1_per_GPa": 5.1, "highest_mode_gruneisen_parameter": 1.61, "least_gruneisen_parameter_of_modes_from_50_cm-1": 1.4, "modes": [{"frequency_cm-1": 110, "symmetry": "Ag", "allowed_in": "Raman", "gruneisen_parameter": 1.4, "slope_cm-1_per_GPa": 1.2, "kinetic_energy_and_motion": "Cu 93%"}, {"frequency_cm-1": 132, "symmetry": "Bu", "allowed_in": "infrared", "gruneisen_parameter": 1.7, "slope_cm-1_per_GPa": 1.8, "kinetic_energy_and_motion": "Cu 85%"}, {"frequency_cm-1": 137, "symmetry": "Bg", "allowed_in": "Raman", "gruneisen_parameter": 1.6, "slope_cm-1_per_GPa": 1.8, "kinetic_energy_and_motion": "Cu 95%"}, {"frequency_cm-1": 139, "symmetry": "Au", "allowed_in": "infrared", "gruneisen_parameter": 1.5, "slope_cm-1_per_GPa": 1.6, "kinetic_energy_and_motion": "Cu 66%, Al 34%"}, {"frequency_cm-1": 150, "symmetry": "Bu", "allowed_in": "infrared", "gruneisen_parameter": 2.0, "slope_cm-1_per_GPa": 2.4, "kinetic_energy_and_motion": "Cu 83%, Al 17%"}, {"frequency_cm-1": 152, "symmetry": "Ag", "allowed_in": "Raman", "gruneisen_parameter": 1.9, "slope_cm-1_per_GPa": 2.3, "kinetic_energy_and_motion": "Cu 82%, Al 18%"}, {"frequency_cm-1": 157, "symmetry": "Bg", "allowed_in": "Raman", "gruneisen_parameter": 2.2, "slope_cm-1_per_GPa": 2.8, "kinetic_energy_and_motion": "Cu 88%"}, {"frequency_cm-1": 161, "symmetry": "Au", "allowed_in": "infrared", "gruneisen_parameter": 1.8, "slope_cm-1_per_GPa": 2.2, "kinetic_energy_and_motion": "Cu 65%, Al 35%"}, {"frequency_cm-1": 171, "symmetry": "Ag", "allowed_in": "Raman", "gruneisen_parameter": 1.87, "slope_cm-1_per_GPa": 2.5, "kinetic_energy_and_motion": "Cu 92%"}, {"frequency_cm-1": 173, "symmetry": "Au", "allowed_in": "infrared", "gruneisen_parameter": 2.08, "slope_cm-1_per_GPa": 2.9, "kinetic_energy_and_motion": "Cu 69%, Al 31%"}, {"frequency_cm-1": 182, "symmetry": "Bu", "allowed_in": "infrared", "gruneisen_parameter": 1.58, "slope_cm-1_per_GPa": 2.3, "kinetic_energy_and_motion": "Al 70%, Cu 30%"}, {"frequency_cm-1": 187, "symmetry": "Bu", "allowed_in": "infrared", "gruneisen_parameter": 1.76, "slope_cm-1_per_GPa": 2.6, "kinetic_energy_and_motion": "Cu 73%, Al 27%"}, {"frequency_cm-1": 190, "symmetry": "Ag", "allowed_in": "Raman", "gruneisen_parameter": 1.87, "slope_cm-1_per_GPa": 2.8, "kinetic_energy_and_motion": "Cu 59%, Al 41%"}, {"frequency_cm-1": 212, "symmetry": "Bu", "allowed_in": "infrared", "gruneisen_parameter": 1.76, "slope_cm-1_per_GPa": 3.0, "kinetic_energy_and_motion": "Cu 51%, Al 49%"}, {"frequency_cm-1": 226, "symmetry": "Bu", "allowed_in": "infrared", "gruneisen_parameter": 1.96, "slope_cm-1_per_GPa": 3.5, "kinetic_energy_and_motion": "Al 60%, Cu 40%"}, {"frequency_cm-1": 231, "symmetry": "Ag", "allowed_in": "Raman", "gruneisen_parameter": 1.68, "slope_cm-1_per_GPa": 3.1, "kinetic_energy_and_motion": "Al 62%, Cu 38%"}, {"frequency_cm-1": 237, "symmetry": "Bg", "allowed_in": "Raman", "gruneisen_parameter": 1.82, "slope_cm-1_per_GPa": 3.4, "kinetic_energy_and_motion": "Al 94%"}, {"frequency_cm-1": 249, "symmetry": "Bu", "allowed_in": "infrared", "gruneisen_parameter": 1.81, "slope_cm-1_per_GPa": 3.6, "kinetic_energy_and_motion": "Cu 58%, Al 42%"}, {"frequency_cm-1": 253, "symmetry": "Ag", "allowed_in": "Raman", "gruneisen_parameter": 2.04, "slope_cm-1_per_GPa": 4.1, "kinetic_energy_and_motion": "Al 83%, Cu 17%"}, {"frequency_cm-1": 271, "symmetry": "Ag", "allowed_in": "Raman", "gruneisen_parameter": 1.98, "slope_cm-1_per_GPa": 4.3, "kinetic_energy_and_motion": "Al 91%"}, {"frequency_cm-1": 278, "symmetry": "Bu", "allowed_in": "infrared", "gruneisen_parameter": 1.81, "slope_cm-1_per_GPa": 4.0, "kinetic_energy_and_motion": "Al 89%"}, {"frequency_cm-1": 298, "symmetry": "Au", "allowed_in": "infrared", "gruneisen_parameter": 1.91, "slope_cm-1_per_GPa": 4.5, "kinetic_energy_and_motion": "Al 87%"}, {"frequency_cm-1": 336, "symmetry": "Bu", "allowed_in": "infrared", "gruneisen_parameter": 1.83, "slope_cm-1_per_GPa": 4.9, "kinetic_energy_and_motion": "Al 83%, Cu 17%"}, {"frequency_cm-1": 344, "symmetry": "Bg", "allowed_in": "Raman", "gruneisen_parameter": 1.73, "slope_cm-1_per_GPa": 4.7, "kinetic_energy_and_motion": "Al 89%"}, {"frequency_cm-1": 350, "symmetry": "Ag", "allowed_in": "Raman", "gruneisen_parameter": 1.71, "slope_cm-1_per_GPa": 4.7, "kinetic_energy_and_motion": "Al 91%"}, {"frequency_cm-1": 352, "symmetry": "Au", "allowed_in": "infrared", "gruneisen_parameter": 1.79, "slope_cm-1_per_GPa": 5.0, "kinetic_energy_and_motion": "Al 82%, Cu 18%"}, {"frequency_cm-1": 397, "symmetry": "Bu", "allowed_in": "infrared", "gruneisen_parameter": 1.61, "slope_cm-1_per_GPa": 5.1, "kinetic_energy_and_motion": "Al 89%"}], "bulk_modulus_GPa": 126, "percent_change_of_axes_for_1_percent_of_volume": {"a": 0.38, "b": 0.3, "c": 0.4}}, "ground_state": {"method": "r²SCAN", "program": "dft", "energy_above_hull_meV_per_atom": 0, "magnetic_order": "none"}, "notes_on_the_results": {"notes": ["If it's really a metal, free electrons largely hide the infrared lines.", "A separate calculation of its harmonic spectrum, by frozen waves, found no imaginary mode at its own wavevectors."]}, "run_times": {"this_property": ["r²SCAN relaxation in a fixed cell, 7 runs (10 atoms, 672 k-points): from 12 s (2 steps) to 28 s (3 steps) on 16 vCPUs (AMD EPYC), summing to 2.5 min.", "r²SCAN DFPT Γ-point phonons with their ground state, 3 runs (10 atoms, 672 k-points): 28 to 32 min each on 16 vCPUs (AMD EPYC), summing to 90 min.", "Together these used 25 vCPU-hours."]}}